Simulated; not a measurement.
{"material": "amorphous Al₃₇Si₃₇Hf₂₆ oxide", "family": "amorphous high-κ oxides", "design": {"base": "Hf", "second": "Si", "second_percent": 37, "third": "Al", "third_percent": 37, "fourth": null, "fourth_percent": 0, "nitrogen": 0}, "nominal_atomic_percent": {"Al": 13.14, "Hf": 9.24, "O": 64.48, "Si": 13.14}, "method": "The learned potential PET-MAD-S 1.6 cooled 6 melts of about 99 atoms (starting temperature 4100 to 4400 K) at 91 to 98 K/ps, with its pressure corrected to DFT's, to 45% of their starting temperature, and then to 300 K in a few ps. r²SCAN+rVV10 then relaxed each glass's atoms and volume at 0 K. Springs kept the hot anions from pairing. So fast a quench leaves more disorder than a real glass has, and the composition may really crystallise or unmix. VASP then calculated the cells in r²SCAN+rVV10 at one k-point, without spin. A cell counts as relaxed if no force is over 0.15 eV/Å. A learned potential proposes how the ions follow a strain or a field, and directions in which it slides are pinned. That can leave one cell's modulus a fifth too high. The moduli are Voigt's averages, an upper bound. Neighbours are counted within 1.32 times the cation's usual distance to its three nearest anions, and their means are over the cations. The mean bond length averages each kind of bond's median. The formation energy is from the elements' crystals and molecules, whose runs had their own cutoff and k-meshes, with no correction. The electrons' responses are plain r²SCAN's. The spectrum is of independent electrons on a finer mesh, with the empty bands raised by HSE06's shift. Tauc's line is fitted where α is 30,000 to 200,000 per cm, and no gap is given where it ends well below the cells' lowest transitions. The index is at 633 nm, from ε∞ in a finite field, with that spectrum's dispersion.", "check_against_measurements": {"summary": "Against measurements on dense films and bulk glasses of oxides and oxynitrides, this method's mean error, and its root-mean-square error in a change, were: density 1% low and 5% (45 cases); Young's modulus 18% low and 21% (29 cases); index 1% high and 3% (34 cases); dielectric constant κ 3% low and 37% (76 cases); Tauc gap 13% low and 23% (31 cases, and 1 with no value). Over amorphous materials of all sorts, they were 1% high and 2% for 50 bond lengths, and 1% high and 13% for 53 coordination numbers. No formation energy or thermal conductivity was compared.", "properties": {"density": {"bar": "met", "least_change_taken_as_resolved": "12%"}, "Young's modulus": {"bar": "missed, with an error in a change of 21% (23% among films), against a bar of 11% and 64% for predicting no change", "least_change_taken_as_resolved": "26%"}, "refractive index": {"bar": "missed, with an error in a change of 4.1% among films, against a bar of 3.5% and 19% for predicting no change", "least_change_taken_as_resolved": "7%"}, "dielectric constant κ": {"bar": "missed, with an error in a change of 37% (45% among films), against a bar of 15% and 90% for predicting no change", "least_change_taken_as_resolved": "57%"}, "Tauc gap": {"bar": "missed, with an error in a change of 23%, against a bar of 9% and 39% for predicting no change", "least_change_taken_as_resolved": "26%"}, "mean bond length": {"bar": "missed, with an error in a change of 2.7% among films, against a bar of 2% and 22% for predicting no change", "least_change_taken_as_resolved": "4%"}, "mean coordination number": {"bar": "missed, with an error in a change of 13% (15% among films), against a bar of 10% and 69% for predicting no change", "least_change_taken_as_resolved": "17%"}}}, "density_g_per_cm3": {"mean": 4.545, "standard_error": 0.035, "cells": 6}, "youngs_modulus_gpa": {"mean": 109.54, "standard_error": 7.98, "cells": 5}, "refractive_index": {"mean": 1.712, "standard_error": 0.005, "cells": 4}, "static_dielectric_constant": {"mean": 8.631, "standard_error": 0.366, "cells": 4}, "tauc_gap_ev": {"mean": 6.034, "standard_error": 0.072, "cells": 4}, "mean_coordination": {"mean": 4.744, "standard_error": 0.052, "cells": 6}, "mean_bond_length_angstrom": {"mean": 1.847, "standard_error": 0.004, "cells": 6}, "formation_energy_ev_per_atom": {"mean": -3.22, "standard_error": 0.009, "cells": 6}, "reuss_lower_bound_on_youngs_modulus_gpa": 92.815, "neighbours": {"Al": {"O": {"number": 4.385, "median_distance_angstrom": 1.788}}, "Hf": {"O": {"number": 6.291, "median_distance_angstrom": 2.107}}, "O": {"Al": {"number": 0.893, "median_distance_angstrom": 1.788}, "Hf": {"number": 0.903, "median_distance_angstrom": 2.107}, "Si": {"number": 0.817, "median_distance_angstrom": 1.625}}, "Si": {"O": {"number": 4.013, "median_distance_angstrom": 1.625}}}, "spectrum": {"note": "Near and below the gap it includes the defect states that so fast a quench leaves.", "photon_energy_ev": [5.0, 5.5, 6.0, 6.5, 7.0, 7.5, 8.0, 8.5, 9.0], "epsilon_2": [0.0, 0.001, 0.021, 0.153, 0.541, 1.107, 1.68, 2.053, 2.16]}, "notes_on_the_results": {"remarks": ["Cell 2 gave no elastic constants. They came out unstable, which this method's noise can cause.", "HSE06's highest filled and lowest empty levels at Γ, which may be a defect's, lie 5.66, 6.03, 5.82, 5.53 eV apart in the cells. It puts the six levels on each side of the gap 1.19 eV further apart, on average, than r²SCAN does.", "Tauc's line is fitted to the cells' mean r²SCAN spectrum of independent electrons, raised by that much, where α is 30,000 to 200,000 cm⁻¹. α first reaches 10,000 cm⁻¹ at 6.25 eV and 100,000 cm⁻¹ at 7.05 eV.", "The cells' own indices are 1.715, 1.704, 1.725, 1.705, and those cells' mean density is 4.531 g/cm³."]}, "run_times": ["melt and quench on the learned potential PET-MAD-S 1.6 (with VASP's single points, to correct its pressure), 6 runs (96 to 101 atoms): 3,036 to 5,964 s each on 4 vCPUs (AMD EPYC, Intel Xeon).", "r²SCAN+rVV10 relaxation in VASP, 6 runs (96 to 101 atoms): 187 to 845 s each on 16 vCPUs (AMD EPYC, Intel Xeon).", "r²SCAN response to a field in VASP, 4 runs (96 to 101 atoms): 838 to 1,474 s each on 16 vCPUs (AMD EPYC, Intel Xeon).", "r²SCAN+rVV10 force constants in VASP, 4 runs (96 to 101 atoms): 490 to 913 s each on 16 vCPUs (AMD EPYC, Intel Xeon).", "r²SCAN+rVV10 elastic constants in VASP, 5 runs (96 to 101 atoms): 483 to 1,029 s each on 16 vCPUs (AMD EPYC, Intel Xeon).", "HSE06 levels in VASP, 4 runs (96 to 101 atoms): 103 to 145 s each on 16 vCPUs (AMD EPYC, Intel Xeon).", "r²SCAN optical spectrum in VASP, 4 runs (96 to 101 atoms): 536 to 600 s each on 16 vCPUs (AMD EPYC, Intel Xeon).", "r²SCAN+rVV10 elastic constants in VASP, with no result: 997 s on 16 vCPUs (AMD EPYC).", "r²SCAN response to a field in VASP (again, by damped steps, as the Born charges had missed their sum rule) (99 atoms): 1,184 s on 16 vCPUs (AMD EPYC)."]}